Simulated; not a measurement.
{"formula": "LiSrBO3", "space_group": "P2_1/c", "property": "the gap and the moments in HISS, a hybrid with two range separations", "method": {"name": "a middle-range hybrid, starting from the crystal as relaxed in r²SCAN", "program": "dft", "run_in": "HISS", "in_general": "HISS has exact exchange only at middle range (Lucero et al., 2012). Spin–orbit coupling and zero-point motion are left out. Allowing for those, in our tests it usually beat HSE06 in main-group semiconductors above 1.5 eV (tetrahedral ones mostly within 0.3), copper and silver halides, and wide-gap ionic crystals, though there it stays too narrow. Narrower gaps were too wide, and transition-metal oxides' by up to 3 eV. The DFT code gives the levels and the moments, and our own scripts find the band edges among them.", "caveats": ["The authors of HISS fitted its three parameters partly to the band gaps of a small set of solids, and this crystal may have been among them."]}, "notes": ["The DFT code calculated the crystal as relaxed in r²SCAN, with no atom moved, in HISS, which has exact exchange only at middle range, on PBE: at most 36%, where two electrons are 0.8 Å apart, and none where they meet or are far apart."], "values": {"band_gap_by_HISS_in_eV": 7.16, "excess_of_the_least_direct_gap_over_the_band_gap_by_HISS_in_eV": 0.26}, "structure": {"cell": {"a": 6.478, "b": 6.699, "c": 7.682, "beta": 122.64}, "sites": [["Li", "4e", 0.0915, 0.0918, 0.1937], ["Sr", "4e", 0.3347, 0.6238, 0.135], ["B", "4e", 0.2359, 0.135, 0.9256], ["O", "4e", 0.0582, 0.1123, 0.7168], ["O", "4e", 0.2574, 0.5098, 0.5621], ["O", "4e", 0.3851, 0.1997, 0.4924]], "relaxed_in": "r²SCAN", "starting_structure": "a measured one from the Crystallography Open Database"}, "notes_on_the_results": {"notes": ["Band gap (HISS): 7.16 eV, indirect, from the zone-boundary point k = (0.5, 0, 0) to Γ. The least direct gap is 7.43 eV, at a point near k = (0.02, 0, 0.06). r²SCAN's own gap is 5.16 eV, and its least direct gap is 5.41 eV. Here k is in the reciprocal axes of the conventional cell."]}, "run_times": {"this_calculation": ["HISS single point with band energies (24 atoms, 3×3×3 k-mesh, bands at 8 k-points): 1.9 min on 16 vCPUs (AMD EPYC)."]}}